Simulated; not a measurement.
{"formula": "Mg2SnVO6", "space_group": "P1", "property": "electronic permittivity and Born charges", "method": {"name": "HSE06 perturbation theory, with the ions held, on the structure from r²SCAN+U (U = 1 eV on V), in its magnetic order", "program": "dft", "known_error": "In our tests of HSE06 on 15 magnetic insulators, beside four in which it gave no value or didn't finish, the electronic permittivity was typically 6% from the measured one, and no crystal's mean error was much over 10%, except in two compounds of Eu, whose values were 20 and 51% too high."}, "notes": ["The indices and the reflectance, at normal incidence, hold well below the gap and above the vibrations, and the polarisability is by Clausius and Mossotti's relation. A single permittivity is a mean over directions, and the single index and the reflectance follow from the mean electronic permittivity. The principal indices are listed lowest first, and the birefringence is their spread.", "Tensors have x along a and y in the plane of a and b, and a Born tensor is that of the atom at its site's listed position, with a row for each direction of the field. An element's sites are numbered in the structure's order.", "The structure's stability wasn't tested in HSE06.", "The values leave out spin–orbit coupling.", "The remaining notes are on the crystal's structure and ground state.", "r²SCAN+U can choose the wrong magnetic order, or give one to a crystal that really has none.", "A U can give moments to a compound with one d electron that really has none, as it does the metal SrVO₃, and VO₂, whose ions really pair."], "caution": "Some of these results are doubtful; see the notes after them.", "structure": {"cell": {"a": 5.107, "b": 5.133, "c": 5.451, "alpha": 62.19, "beta": 62.4, "gamma": 60.71}, "sites": [["Mg", "1a", 0, 0, 0], ["Mg", "1a", 0.4945, 0.5075, 0.5037], ["Sn", "1a", 0.791, 0.7901, 0.6346], ["V", "1a", 0.2914, 0.2998, 0.1275], ["O", "1a", 0.088, 0.4002, 0.8375], ["O", "1a", 0.1776, 0.9257, 0.3249], ["O", "1a", 0.3938, 0.6885, 0.8293], ["O", "1a", 0.5479, 0.2015, 0.32], ["O", "1a", 0.6745, 0.0974, 0.8292], ["O", "1a", 0.9088, 0.5825, 0.3209]], "relaxed_in": "r²SCAN+U (U = 1 eV on V)", "starting_structure": "a calculated one from the Alexandria database"}, "values": {"electronic_permittivity": 4.25, "refractive_index": 2.06, "principal_refractive_indices": [2.042, 2.047, 2.097], "birefringence": 0.054, "reflectance_below_the_gap": 0.12, "electronic_polarisability_Å3_per_formula_unit": 13.0, "electronic_permittivity_tensor": [[4.36, -0.03, 0.07], [-0.03, 4.18, -0.01], [0.07, -0.01, 4.22]], "born_charges_e": [{"site": "Mg1", "mean": 2.06, "tensor": [[2.25, -0.21, -0.05], [0.15, 2.21, 0.04], [0.05, -0.04, 1.71]]}, {"site": "Mg2", "mean": 2.14, "tensor": [[2.12, 0.33, 0.09], [-0.27, 2.03, -0.03], [0.04, 0.05, 2.27]]}, {"site": "Sn", "mean": 4.66, "tensor": [[4.64, -0.93, 0.14], [0.73, 4.52, -0.02], [0.1, -0.05, 4.84]]}, {"site": "V", "mean": 5.06, "tensor": [[5.55, 0.61, 0.42], [-0.85, 4.72, -0.11], [0.46, -0.11, 4.91]]}, {"site": "O1", "mean": -2.36, "tensor": [[-2.75, 0.15, -0.84], [0.25, -1.89, 0.4], [-0.85, 0.42, -2.44]]}, {"site": "O2", "mean": -2.31, "tensor": [[-2.46, -0.64, 0.61], [-0.68, -2.26, 0.69], [0.56, 0.8, -2.2]]}, {"site": "O3", "mean": -2.21, "tensor": [[-2.17, -0.38, 0.66], [-0.41, -2.13, 0.48], [0.72, 0.46, -2.32]]}, {"site": "O4", "mean": -2.52, "tensor": [[-3.46, 0.44, -1.31], [0.53, -1.79, 0.3], [-1.39, 0.23, -2.32]]}, {"site": "O5", "mean": -2.19, "tensor": [[-1.84, 0.27, 0.02], [0.23, -2.48, -0.76], [-0.02, -0.81, -2.24]]}, {"site": "O6", "mean": -2.34, "tensor": [[-1.88, 0.38, 0.25], [0.33, -2.94, -0.98], [0.34, -0.94, -2.22]]}]}, "ground_state": {"method": "r²SCAN+U", "program": "dft", "energy_above_hull_meV_per_atom": 52, "magnetic_order": "ferromagnetic"}, "notes_on_the_results": {"notes": ["Where the gap without exact exchange is narrow or closed, as it is here, HSE06's electronic permittivity can be far off."]}, "run_times": {"this_property": ["HSE06 single point (10 atoms, 100 k-points, spin-polarised): 4.3 min on 16 vCPUs (AMD EPYC).", "HSE06 DFPT permittivity and Born charges with their ground state (10 atoms, 100 k-points, further k-points of its own for the field's response, spin-polarised): 5.7 min on 32 vCPUs (Intel Xeon).", "Together these used 4.2 vCPU-hours."]}}